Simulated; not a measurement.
{"reaction": "InH3(PH3) → InH3 + PH3", "what": "Loss of PH3 from trihydrido(phosphine)indium as a neutral molecule, in the gas", "ligands": {"PH3": "phosphine"}, "about": "Each species is calculated as one uncharged molecule in vacuum, in its lowest form found, whatever its form in a real solid, liquid or vapour. Molecules are chosen to fill series, and some have never been made.", "series": ["Loss of PH3 from MH3(PH3) as a neutral molecule, in the gas", "Loss of L from InH3L as a neutral molecule, in the gas", "Loss of PH3 from In(PH3)Z3 as a neutral molecule, in the gas"], "method": {"program": "The DFT code, in Gaussian basis sets, with all electrons and scalar relativity (X2C).", "structures": "Shapes, conformers and spins were searched with the learned potential OrbMol-v2. The lowest few of each spin were then relaxed in PBE0-D3(BJ), which also gave the harmonic vibrations. That used x2c-TZVPPall on C and H, and the energies' basis on other atoms.", "energies": "Single points on those structures, each with a search for lower electronic states, in x2c-TZVPPall (quadruple zeta from K on) with added diffuse functions, and with no counterpoise correction. Open shells are unrestricted, and so is a singlet where that lowers it. Each species has the spin that is lowest in ωB97M-V, which is the main method. ωB97M(2) is a double hybrid.", "CCSD(T)": "On restricted Hartree–Fock orbitals, in x2c-TZVPPall, plus MP2's change on going to x2c-QZVPPall with added diffuse functions. Hf to Hg instead have cc-pwCVTZ-PP and cc-pwCVQZ-PP, with core potentials. The valence is correlated, with any shells just under it, and the rest is frozen. It isn't extrapolated to a complete basis.", "thermal_terms": "An ideal gas at 1 bar, of rigid rotors with PBE0-D3(BJ)'s unscaled harmonic vibrations. The entropy of modes under about 100 cm⁻¹ is damped by Grimme's formula. Only one conformer counts, so entropies and free energies of floppy molecules are rough. All the methods share these terms, and the spin–orbit shift.", "charges_and_bond_orders": "Intrinsic charges and spin populations come from the DFT code's own form of intrinsic atomic orbitals, and bond orders are Wiberg–Mayer indices in similar orbitals.", "spin_orbit_coupling": "Its shift is that of self-consistent two-component PBE0, in a triple-zeta basis with spin–orbit core potentials on heavy atoms. A light degenerate radical has its first-order lowering instead, and a free F, Cl or Br atom has its hydride's shift plus that lowering (an atom's from the DFT code's built-in PBE atom)."}, "check_against_measurements": "On 25 measured binding enthalpies of neutral ligands (mostly CO on transition metals, and amines and ethers on group 13), ωB97M-V is off by a mean of 13 kJ/mol (12%), and misses the marks that were set beforehand. Its changes between like molecules are 52% off, and 23 of the 27 clear ones have the right sign. The other methods' mean errors are PBE0-D3(BJ) 14% (a miss), r²SCAN-D4 17% (a miss), ωB97M(2) 27% (a miss), CCSD(T) 9.9% on 18. CCSD(T)'s leaves out 2 cases with a free Cu atom or opposed spins, withheld by a rule made after this check showed that such values can be far off.", "check_of_the_search": "Of 139 random reactions that were searched again, with 2.5 times the effort and other random starts, 0 of 263 species and 2 of 32 saddles came out over 4 kJ/mol lower. The largest fall in a barrier was 41 kJ/mol (13%). The reaction enthalpies moved by a mean of 0.1 kJ/mol (0.04%). That leaves out 1 whose repeat hadn't ended.", "products_less_reactants": {"enthalpy_at_298_K_kJ_per_mol": {"ωB97M-V": 37.9, "PBE0-D3(BJ)": 44.5, "r²SCAN-D4": 45.0, "ωB97M(2)": 41.1, "CCSD(T)": 39.0}, "agreement": "The 5 values agree on its sign. They span 7 kJ/mol, or 19% of ωB97M-V's.", "its_parts_kJ_per_mol": {"ωB97M-V electronic energy": 45.0, "spin–orbit shift": -0.1, "PBE0-D3(BJ) zero-point energy": -8.5, "heating to 298 K": 1.5}, "PBE0-D3(BJ)_entropy_at_298_K_J_per_mol_K": 115, "ωB97M-V_Gibbs_energy_at_1_bar_kJ_per_mol": {"298 K": 4, "500 K": -20, "700 K": -42}, "D3(BJ)_dispersion's_part_of_PBE0's_value_kJ_per_mol": 6.3}, "the_broken_bond_in_PBE0-D3(BJ)": {"ligand": "PH3", "distances_Å": {"In–P": 2.784}, "bond_order": 0.49, "relaxed_force_constant_N_per_m": 38, "ligand's_intrinsic_charge_e": 0.27, "ligand's_Bader_charge_e": 0.12, "electronic_energy_to_part_the_unrelaxed_fragments_kJ_per_mol": 60, "their_relaxation_afterwards_kJ_per_mol": {"the rest": -5, "the ligand": -3}}, "ceilings_on_the_rate": {"method": "A rough ceiling, as no path was searched: the equilibrium constant, times the rate at which the two products would rejoin if every collision of hard spheres 5 Å across did so, and at most kT/h. A barrier to rejoining, a change of spin or the need to line up makes the real rate lower, perhaps by powers of ten. It's the forward rate alone, in the high-pressure limit, so a small molecule at a reactor's pressure can be far slower, and a surface far faster. The rates aren't checked against measurements, and an error of 10 kJ/mol changes one 8-fold at 300 °C. The methods share their entropies, whose error can be tenfold too, and isn't in the spread.", "200 °C": {"log10_of_the_rate_per_s": {"ωB97M-V": 11.7, "PBE0-D3(BJ)": 11.0, "r²SCAN-D4": 10.9, "ωB97M(2)": 11.3, "CCSD(T)": 11.6}, "spread_across_methods_in_powers_of_ten": 0.8, "in_ωB97M-V": {"set_by": "the products' parting", "ΔH_kJ_per_mol": 36, "log10_of_the_prefactor_of_exp(−ΔH/RT)_per_s": 15.6}}, "300 °C": {"log10_of_the_rate_per_s": {"ωB97M-V": 12.4, "PBE0-D3(BJ)": 11.8, "r²SCAN-D4": 11.7, "ωB97M(2)": 12.1, "CCSD(T)": 12.3}, "spread_across_methods_in_powers_of_ten": 0.6, "in_ωB97M-V": {"set_by": "the products' parting", "ΔH_kJ_per_mol": 34, "log10_of_the_prefactor_of_exp(−ΔH/RT)_per_s": 15.5}}, "400 °C": {"log10_of_the_rate_per_s": {"ωB97M-V": 12.8, "PBE0-D3(BJ)": 12.3, "r²SCAN-D4": 12.3, "ωB97M(2)": 12.6, "CCSD(T)": 12.7}, "spread_across_methods_in_powers_of_ten": 0.6, "in_ωB97M-V": {"set_by": "the products' parting", "ΔH_kJ_per_mol": 33, "log10_of_the_prefactor_of_exp(−ΔH/RT)_per_s": 15.3}}}, "species": [{"species": "InH3(PH3)", "name": "trihydrido(phosphine)indium", "formula": "H6InP", "spin": "singlet", "starts_relaxed": {"by the learned potential": 32, "by DFT, until clearly higher": 5}, "in_PBE0-D3(BJ)": {"bonds_to_the_centre": [{"ligand": "H", "count": 3, "distances_Å": {"In–H": 1.732}, "bond_order": 0.94, "relaxed_force_constant_N_per_m": 179, "ligand's_intrinsic_charge_e": -0.19}, {"ligand": "PH3", "count": 1, "distances_Å": {"In–P": 2.784}, "bond_order": 0.49, "relaxed_force_constant_N_per_m": 38, "ligand's_intrinsic_charge_e": 0.27}], "angles_degrees": {"H–In–H": [119], "H–In–P": [95]}, "centre's_charge_e": {"intrinsic": 0.3, "Bader": 1.04}, "dipole_moment_D": 3.69, "highest_filled_level_eV": -7.59, "orbital_gap_eV": 6.8, "zero_point_energy_kJ_per_mol": 114.8, "entropy_at_298_K_J_per_mol_K": 325, "strongest_harmonic_infrared_bands_[cm⁻¹,km/mol]": [[598, 630], [984, 69], [1776, 627], [2455, 26], [2474, 25]], "atoms_Å": "In 0.000 0.000 0.000; H -1.264 -0.889 -0.783; H 0.018 1.728 -0.121; H 1.444 -0.829 0.478; P -1.175 -0.063 2.523; H -2.447 0.514 2.718; H -1.440 -1.303 3.141; H -0.526 0.551 3.614"}}, {"species": "InH3", "name": "indium trihydride", "formula": "H3In", "spin": "singlet", "starts_relaxed": {"by the learned potential": 16, "by DFT, until clearly higher": 3}, "in_PBE0-D3(BJ)": {"bonds_to_the_centre": [{"ligand": "H", "count": 3, "distances_Å": {"In–H": 1.725}, "bond_order": 0.94, "relaxed_force_constant_N_per_m": 189, "ligand's_intrinsic_charge_e": -0.18}], "angles_degrees": {"H–In–H": [120]}, "centre's_charge_e": {"intrinsic": 0.55, "Bader": 1.1}, "dipole_moment_D": 0.0, "highest_filled_level_eV": -8.17, "orbital_gap_eV": 6.27, "zero_point_energy_kJ_per_mol": 43.5, "entropy_at_298_K_J_per_mol_K": 229, "strongest_harmonic_infrared_bands_[cm⁻¹,km/mol]": [[603, 333], [622, 185], [1812, 604]], "atoms_Å": "In 0.000 0.000 0.000; H -1.164 -0.651 -1.095; H 1.631 -0.562 -0.040; H -0.467 1.212 1.135"}}, {"species": "PH3", "name": "phosphine", "formula": "H3P", "smiles": "P", "spin": "singlet"}], "run_times": ["search over shapes, conformers and spins, with the learned potential OrbMol-v2, 3 runs (4 to 8 atoms): 8 to 32 s each on 4 vCPUs (AMD EPYC).", "PBE0-D3(BJ) relaxations and vibrations, in the DFT code, 3 runs (4 to 8 atoms): 8 to 197 s each on 4 vCPUs (AMD EPYC).", "single points in four functionals, with PBE0's charges and bond orders, in the DFT code, 3 runs (4 to 8 atoms): 8 to 48 s each on 4 vCPUs (AMD EPYC).", "PBE0 single points without and with spin–orbit coupling, in the DFT code, 3 runs (4 to 8 atoms): 3 to 8 s each on 4 vCPUs (AMD EPYC).", "CCSD(T) in a triple-zeta basis, and MP2 in a quadruple-zeta one, in the DFT code (8 atoms): 21 s on 8 vCPUs (AMD EPYC).", "CCSD(T) in a triple-zeta basis, and MP2 in a quadruple-zeta one, in the DFT code, 2 runs (4 atoms): 4 to 9 s each on 4 vCPUs (AMD EPYC).", "PBE0-D3(BJ) single points of the two unrelaxed fragments, in the DFT code (4 atoms): 6 s on 4 vCPUs (AMD EPYC)."]}